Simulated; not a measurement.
{"formula": "BiZn2VO6", "space_group": "P-1", "property": "point defect", "of": {"defect": "V on Zn's site", "site": ["Zn", "2i", 0.2792, 0.3876, 0.6719]}, "method": {"name": "HSE06 supercell at one k-point, with the atoms held where r²SCAN left them after a search in PBEsol, and corrected for its size", "program": "VASP 6.6.1, with our DFT code for the band gap and the permittivities, and pydefect 0.10.1 for the correction"}, "notes": ["Where V has a partly filled d or f shell, its levels are less sure, since its structures and spins come from semilocal functionals, and a hybrid too can misplace such a shell.", "Only the nearest neighbours are listed, so longer bonds may be left out."], "caution": "Some of these results are doubtful; see the notes after them.", "structure": {"cell": {"a": 5.725, "b": 6.863, "c": 6.897, "alpha": 80.32, "beta": 79.11, "gamma": 80.56}, "sites": [["Bi", "2i", 0.2157, 0.2963, 0.2147], ["Zn", "2i", 0.2762, 0.9082, 0.5885], ["Zn", "2i", 0.2792, 0.3876, 0.6719], ["V", "2i", 0.2284, 0.8052, 0.1148], ["O", "2i", 0.009, 0.3131, 0.8941], ["O", "2i", 0.135, 0.6605, 0.6209], ["O", "2i", 0.1393, 0.9848, 0.279], ["O", "2i", 0.3373, 0.9058, 0.8823], ["O", "2i", 0.3581, 0.1904, 0.494], ["O", "2i", 0.4448, 0.6222, 0.1944]], "relaxed_in": "r²SCAN", "starting_structure": "a calculated one from the Materials Project"}, "values": {"host_band_gap_eV": 4.05, "stable_charges": [3, 2, 1, 0, -1], "transition_levels": [{"charges": "+3/+2", "above_valence_band_eV": 1.54, "below_conduction_band_eV": 2.5}, {"charges": "+2/+1", "above_valence_band_eV": 2.19, "below_conduction_band_eV": 1.86}, {"charges": "+1/0", "above_valence_band_eV": 2.97, "below_conduction_band_eV": 1.08}, {"charges": "0/-1", "above_valence_band_eV": 3.05, "below_conduction_band_eV": 1.0}]}, "ground_state": {"method": "r²SCAN", "program": "our DFT code", "energy_above_hull_meV_per_atom": 3, "magnetic_order": "none"}, "notes_on_the_results": {"notes": ["Charges from +3 to −1 were calculated, in a supercell of 80 atoms whose images lie 10.5 Å apart. There, at one mean-value k-point, away from Γ, VASP relaxed 28 defect structures with PBEsol, and then, with r²SCAN, the best at each charge that the defect held. A relaxation stops, often at its first step in the second functional, once it is predicted to gain under 4 meV more in the first or 8 meV in the second, and that gain is counted. One that runs out of steps may have up to 50 meV left. The size correction (after Kumagai and Oba) uses a static permittivity of 12.7 to 18.4 by axis. Of two sites it is on the one that is lowest at a charge of +3, by 0.37 eV in PBEsol. Its other charges were started only there, and on another site its levels may differ.", "VASP then ran HSE06 on five of the defect's structures and on the perfect cell, with the atoms held. Those are the states that were stable in r²SCAN or might become so, with any other spin that lay lowest in PBEsol but that neither of the two could hold, and the hybrid hasn't tested any other charge. The valence-band top is the perfect cell's highest level, moved by r²SCAN's step from its k-point to the true top, and the gap of 4.0 eV is HSE06's by our DFT code. These values leave out spin–orbit coupling, which narrows the ground state's gap by 0.03 eV.", "As the Fermi level rises through the gap, the defect's charge goes from +3 to +2, then +1, then 0, then −1. (+3/+2) lies 1.54 eV above the valence-band top and 2.50 eV below the conduction-band bottom. (+2/+1) lies 2.19 eV above the valence-band top and 1.86 eV below the conduction-band bottom. (+1/0) lies 2.97 eV above the valence-band top and 1.08 eV below the conduction-band bottom. (0/−1) lies 3.05 eV above the valence-band top and 1.00 eV below the conduction-band bottom.", "Counting from the valence-band top, the study from r²SCAN's energies, in the same gap, has (+3/+2) at 1.78 eV; (+2/+1) at 2.31 eV; (+1/0) at 3.09 eV; (0/−1) at 3.34 eV.", "At a charge of +3, it has 4 O at 1.68 to 1.77 Å, where Zn had 4 O at 1.92 to 2.03 Å. At a charge of +2, with one unpaired electron and 88% of the atoms' spin on one V, it has 4 O at 1.74 to 1.86 Å, where Zn had 4 O at 1.92 to 2.03 Å. At a charge of +1, with two unpaired electrons and 90% of the atoms' spin on one V, it has 4 O at 1.86 to 1.92 Å, where Zn had 4 O at 1.92 to 2.03 Å. At a charge of 0, with three unpaired electrons and 91% of the atoms' spin on two V, it has 4 O at 1.83 to 1.91 Å, where Zn had 4 O at 1.92 to 2.03 Å. At a charge of −1, with four unpaired electrons and 96% of the atoms' spin on three V, it has 4 O at 1.87 to 1.91 Å, where Zn had 4 O at 1.92 to 2.03 Å.", "At a charge of +3, HSE06 leaves a force of 0.9 eV/Å, net of any in the perfect cell, on an atom, so that state might gain up to some tenths of an eV by relaxing.", "The charge 0 is stable by only 0.04 eV, which is within this method's error, so it may not be stable at all. In the study in r²SCAN, the last electron at a charge of −1 is bound hardly more deeply, if at all, than one that traps itself in the perfect crystal, which gains 0.60 eV with its self-interaction avoided. So it may belong or pass to the host, and that charge may not be stable. In such a compound of Bi and V, HSE06's gap may be too wide as well as too narrow, and the levels' depths err with it.", "The remaining notes are on the crystal's structure and ground state.", "Without spin–orbit coupling, a wide gap in r²SCAN of an oxide of Bi is typically within about 10% of the measured edge of absorption."], "on_the_method": {"known_error": "This sort of defect wasn't checked systematically, but donors' levels deeper than 0.1 eV were 0.3 eV from measured ones on average, and anion vacancies' 0.5 eV."}}, "run_times": {"this_property": ["Our DFT code, r²SCAN single point (20 atoms, 36 k-points): 10 s on 4 vCPUs (Intel Xeon Platinum 8488C).", "Our DFT code, HSE06 single point with band energies (20 atoms, 30 k-points, bands at 5 k-points): 3.4 min on 16 vCPUs (Intel Xeon).", "Our DFT code, r²SCAN single point with band energies (20 atoms, 80 k-points, bands at 4 k-points): 7 s on 16 vCPUs (Intel Xeon).", "Our DFT code, r²SCAN DFPT Γ-point phonons, permittivity and Born charges with their ground state (20 atoms, 36 k-points, further k-points of its own for the field's response): 37 s on 16 vCPUs (AMD EPYC).", "pydefect, finite-size charge corrections, 33 runs: 2 to 3 s each on 4 vCPUs, summing to 70 s.", "Its runs, timed or not, include those on the perfect crystal, and the semilocal search for the defect's structures."]}}